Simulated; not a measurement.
{"formula": "Sc6Al2C", "space_group": "Fm-3m", "property": "optical response and colour of a metal", "method": {"name": "r²SCAN", "program": "dft", "known_error": "In our tests on 21 metals, its reflectance near 633 nm missed the measured one by 4 percentage points in the median, but by 19 to 28 in copper, TiN and AuAl₂, and in an earlier test by 38 in VN."}, "notes": ["The spectrum is that of independent particles, without local fields or spin–orbit coupling. The free electrons' damping isn't calculated, but taken as 0.1 eV. The transitions between bands are smeared by 0.1 eV, and their lifetimes, which would smooth peaks and dips, are left out.", "A reflectance is a flat surface's at normal incidence, and the colour is that of its mirror reflection in daylight. They and ε are means over polarisations. The film is free-standing and has that mean ε, and the sunlight is AM1.5G. The sphere is far smaller than the wavelength, and a value for a range is a mean over photon energy. The dip is the lowest clear local minimum from 390 to 750 nm, and its place is only rough.", "The lowest plasmon is taken as the first energy at which ε₁ rises through zero with an ε₂ under 2, or under 5 if that zero is sharp. The strongest peak of energy loss can lie far higher. Over 8 eV ε₁ often grazes zero, so the plasmon can be many eV wide, and another zero could have counted. Its energy hasn't been tested against measurement."], "values": {"unscreened_plasma_energy_of_free_electrons_eV": 2.47, "lowest_plasmon_eV": 13.3, "interband_onset_eV": null, "reflectance_percent": {"450 nm": 46, "550 nm": 45, "633 nm": 53, "650 nm": 56}, "permittivity_at_633_nm": {"ε1": -2.6, "ε2": 16}, "dip_in_reflectance": {"wavelength_nm": 470, "reflectance_percent": 43}, "interband_ε2": {"0.5 eV": 46, "0.75 eV": 25, "1 eV": 17, "1.25 eV": 25, "1.5 eV": 20, "2 eV": 15, "3 eV": 11, "5 eV": 7.7}, "plasmonic_quality_−ε1/ε2_at_633_nm": 0.17, "colour_CIELAB": {"L*": 74, "a*": 5, "b*": 1, "C*": 5}, "sunlight_absorbed_by_an_opaque_piece_percent": 49, "daylight_through_a_10_nm_film_percent": 32, "absorption_of_a_small_sphere_in_water_um2_per_um3": {"400 to 700 nm": 18, "700 to 1350 nm": 4.6}, "mean_interband_ε2_from_800_to_2500_nm": 27}, "structure": {"cell": {"a": 8.955}, "sites": [["Sc", "24e", 0.2462, 0, 0], ["Al", "8c", 0.25, 0.25, 0.25], ["C", "4a", 0, 0, 0]], "relaxed_in": "r²SCAN", "starting_structure": "a calculated one from the Alexandria database"}, "ground_state": {"method": "r²SCAN", "program": "dft", "energy_above_hull_meV_per_atom": 18, "magnetic_order": "none"}, "notes_on_the_results": {"notes": ["The mean ε₁ first rises through zero at 0.32 eV, but with an ε₂ of 31 that is too damped to count as a plasmon. The lowest zero that is sharp, or has little loss, is the plasmon at 13.30 eV.", "Up to 8 eV, the mean ε₂ of the transitions between bands has local peaks of 61 at 0.6 eV, 30 at 1.7 eV, 10 at 3.8 eV and 11 at 5.7 eV. It is already over 1 at 0.3 eV, the lowest energy that is looked at, so no onset is given. A clear window, in which it stays under 1 just above the plasmon, is looked for only where the plasmon lies under 5 eV.", "Between 0.5 and 5 eV, a small sphere of it in water absorbs with its most prominent peak at 4.64 eV, where its cross-section for each volume is 66 μm² per μm³ and ε is −0.49 + 6.0i. The sphere's plasmon needs ε₁ near −3.5 and a small ε₂."]}, "run_times": {"this_property": ["r²SCAN single point with independent-particle optics (9 atoms, 7×7×7 k-mesh, 82 empty bands): 2.3 min on 4 vCPUs (AMD EPYC)."]}}